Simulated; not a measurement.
{"series": "Ions by the loss of Br from Ta(NtBu)Brₙ, in the gas", "what_changes": "the number of Br ligands, n", "about": "These values are gathered from the members' own records, and the series may have further members that aren't given here. A pair of members is compared in the methods that have both. The methods disagree on it if two put it in opposite orders, each by more than any stated margin, and it's otherwise too close to tell if one is within that margin. Signs are counted likewise. A percentage is null where the mean size is within the margin. Agreement between methods doesn't show that they're right.", "quantities": [{"quantity": "the threshold at 0 K of dissociative attachment, with the electron on what is lost, in eV", "methods_and_checks": ["A threshold is the least energy that an electron has to bring for the parts at rest, with no barrier or resonance calculated, and a negative one means that the step gives out energy. Single points in PySCF, in a triple-zeta basis with diffuse functions (quadruple zeta for CCSD(T)), on ωB97X-D3(BJ) structures, with a shared spin–orbit shift and, unless the value is vertical, zero-point energy. A member may never have been made. Each ion has the lowest form that any start reached. Other isomers weren't searched for, and may lie lower. Thresholds of attachment aren't checked against measurements."], "members": [{"member": "e⁻ + Ta(NtBu)Br → Ta(NtBu) + Br⁻", "note": "The triplet of Ta(NtBu)Br lies too close to its singlet to be sure of its spin. In ωB97M-V, Ta(NtBu)Br is a mixture of spins (⟨S²⟩ is 0.59, against 0.00 for a pure singlet), and no energy is corrected for that.", "ωB97M-V": 0.56, "PBE0-D3(BJ)": 0.73, "r²SCAN-D4": 0.87, "B2GP-PLYP-D3(BJ)": 0.68, "CCSD(T)": 0.51}, {"member": "e⁻ + Ta(NtBu)Br2 → Ta(NtBu)Br + Br⁻", "note": "The triplet of Ta(NtBu)Br lies too close to its singlet to be sure of its spin. In ωB97M-V, Ta(NtBu)Br is a mixture of spins (⟨S²⟩ is 0.59, against 0.00 for a pure singlet), and no energy is corrected for that.", "ωB97M-V": 1.31, "PBE0-D3(BJ)": 1.42, "r²SCAN-D4": 1.46, "B2GP-PLYP-D3(BJ)": 1.52}, {"member": "e⁻ + Ta(NtBu)Br3 → Ta(NtBu)Br2 + Br⁻", "ωB97M-V": 0.9, "PBE0-D3(BJ)": 1.0, "r²SCAN-D4": 0.99, "B2GP-PLYP-D3(BJ)": 1.19}], "agreement": {"margin": 0.05, "all methods": {"on_each_member's_sign": {"agree": 3, "disagree": 0}, "on_each_pair's_order": {"agree": 3, "disagree": 0}}, "PBE0-D3(BJ) against ωB97M-V": {"on_each_member's_sign": {"agree": 3, "disagree": 0}, "on_each_pair's_order": {"agree": 3, "disagree": 0}, "mean_difference": 0.127, "mean_absolute_difference_as_percent_of_the_mean_size": 13.7, "mean_absolute_difference_in_changes_between_members_as_percent_of_their_mean_size": 9.3}, "r²SCAN-D4 against ωB97M-V": {"on_each_member's_sign": {"agree": 3, "disagree": 0}, "on_each_pair's_order": {"agree": 3, "disagree": 0}, "mean_difference": 0.183, "mean_absolute_difference_as_percent_of_the_mean_size": 19.9, "mean_absolute_difference_in_changes_between_members_as_percent_of_their_mean_size": 29.3}, "B2GP-PLYP-D3(BJ) against ωB97M-V": {"on_each_member's_sign": {"agree": 3, "disagree": 0}, "on_each_pair's_order": {"agree": 3, "disagree": 0}, "mean_difference": 0.207, "mean_absolute_difference_as_percent_of_the_mean_size": 22.4, "mean_absolute_difference_in_changes_between_members_as_percent_of_their_mean_size": 22.7}}}, {"quantity": "the threshold at 0 K of dissociative ionisation, in eV", "methods_and_checks": ["A threshold is the least energy that an electron has to bring for the parts at rest, with no barrier or resonance calculated, and a negative one means that the step gives out energy. Single points in PySCF, in a triple-zeta basis with diffuse functions (quadruple zeta for CCSD(T)), on ωB97X-D3(BJ) structures, with a shared spin–orbit shift and, unless the value is vertical, zero-point energy. A member may never have been made. Each ion has the lowest form that any start reached. Other isomers weren't searched for, and may lie lower. The check that follows covers only the members that are marked as within it. On 16 measured thresholds of dissociative ionisation (of halomethanes, three hydrides and three carbonyls), ωB97M-V is off by a mean of 0.25 eV (2.1%), which passes the limit of 3% that was set beforehand, as do its trends."], "members": [{"member": "e⁻ + Ta(NtBu)Br → Ta(NtBu)⁺ + Br + 2 e⁻", "note": "The methods disagree on the spin of Ta(NtBu)⁺: the triplet is lower in PBE0-D3(BJ) and r²SCAN-D4, by up to 0.06 eV. The relaxed Ta(NtBu)⁺ is taken as the singlet in every method. The triplet of Ta(NtBu)Br lies too close to its singlet to be sure of its spin. Its own record has more doubts.", "ωB97M-V": 10.68, "PBE0-D3(BJ)": 10.73, "r²SCAN-D4": 10.83, "B2GP-PLYP-D3(BJ)": 10.69, "CCSD(T)": 10.73}, {"member": "e⁻ + Ta(NtBu)Br2 → Ta(NtBu)Br⁺ + Br + 2 e⁻", "ωB97M-V": 11.48, "PBE0-D3(BJ)": 11.43, "r²SCAN-D4": 11.53, "B2GP-PLYP-D3(BJ)": 11.44}, {"member": "e⁻ + Ta(NtBu)Br3 → Ta(NtBu)Br2⁺ + Br + 2 e⁻", "ωB97M-V": 11.76, "PBE0-D3(BJ)": 11.75, "r²SCAN-D4": 11.82, "B2GP-PLYP-D3(BJ)": 11.8}], "agreement": {"margin": 0.05, "all methods": {"on_each_member's_sign": {"agree": 3, "disagree": 0}, "on_each_pair's_order": {"agree": 3, "disagree": 0}}, "PBE0-D3(BJ) against ωB97M-V": {"on_each_member's_sign": {"agree": 3, "disagree": 0}, "on_each_pair's_order": {"agree": 3, "disagree": 0}, "mean_difference": -0.00333, "mean_absolute_difference_as_percent_of_the_mean_size": 0.3, "mean_absolute_difference_in_changes_between_members_as_percent_of_their_mean_size": 9.3}, "r²SCAN-D4 against ωB97M-V": {"on_each_member's_sign": {"agree": 3, "disagree": 0}, "on_each_pair's_order": {"agree": 3, "disagree": 0}, "mean_difference": 0.0867, "mean_absolute_difference_as_percent_of_the_mean_size": 0.8, "mean_absolute_difference_in_changes_between_members_as_percent_of_their_mean_size": 9.3}, "B2GP-PLYP-D3(BJ) against ωB97M-V": {"on_each_member's_sign": {"agree": 3, "disagree": 0}, "on_each_pair's_order": {"agree": 3, "disagree": 0}, "mean_difference": 0.00333, "mean_absolute_difference_as_percent_of_the_mean_size": 0.3, "mean_absolute_difference_in_changes_between_members_as_percent_of_their_mean_size": 7.4}}}, {"quantity": "the threshold at 0 K of dissociative attachment, with the electron on what remains, in eV", "methods_and_checks": ["A threshold is the least energy that an electron has to bring for the parts at rest, with no barrier or resonance calculated, and a negative one means that the step gives out energy. Single points in PySCF, in a triple-zeta basis with diffuse functions (quadruple zeta for CCSD(T)), on ωB97X-D3(BJ) structures, with a shared spin–orbit shift and, unless the value is vertical, zero-point energy. A member may never have been made. Each ion has the lowest form that any start reached. Other isomers weren't searched for, and may lie lower. Thresholds of attachment aren't checked against measurements."], "members": [{"member": "e⁻ + Ta(NtBu)Br → Ta(NtBu)⁻ + Br", "note": "The triplet of Ta(NtBu)Br lies too close to its singlet to be sure of its spin. In ωB97M-V, Ta(NtBu)Br is a mixture of spins (⟨S²⟩ is 0.59, against 0.00 for a pure singlet), and no energy is corrected for that. Its own record has more doubts.", "ωB97M-V": 3.38, "PBE0-D3(BJ)": 3.44, "r²SCAN-D4": 3.57, "B2GP-PLYP-D3(BJ)": 3.69, "CCSD(T)": 3.27}, {"member": "e⁻ + Ta(NtBu)Br2 → Ta(NtBu)Br⁻ + Br", "note": "The spin–orbit shift, which is only rough for a transition metal's ions, is 0.33 eV for this value.", "ωB97M-V": 2.72, "PBE0-D3(BJ)": 3.06, "r²SCAN-D4": 3.17, "B2GP-PLYP-D3(BJ)": 3.01}, {"member": "e⁻ + Ta(NtBu)Br3 → Ta(NtBu)Br2⁻ + Br", "note": "The triplet of Ta(NtBu)Br2⁻ lies too close to its singlet to be sure of its spin. In ωB97M-V, Ta(NtBu)Br2⁻ is a mixture of spins (⟨S²⟩ is 0.21, against 0.00 for a pure singlet), and no energy is corrected for that.", "ωB97M-V": 2.57, "PBE0-D3(BJ)": 2.85, "r²SCAN-D4": 2.89, "B2GP-PLYP-D3(BJ)": 3.01}], "agreement": {"margin": 0.05, "all methods": {"on_each_member's_sign": {"agree": 3, "disagree": 0}, "on_each_pair's_order": {"agree": 2, "disagree": 0, "too_close_to_tell": 1}}, "PBE0-D3(BJ) against ωB97M-V": {"on_each_member's_sign": {"agree": 3, "disagree": 0}, "on_each_pair's_order": {"agree": 3, "disagree": 0}, "mean_difference": 0.227, "mean_absolute_difference_as_percent_of_the_mean_size": 7.8, "mean_absolute_difference_in_changes_between_members_as_percent_of_their_mean_size": 34.6}, "r²SCAN-D4 against ωB97M-V": {"on_each_member's_sign": {"agree": 3, "disagree": 0}, "on_each_pair's_order": {"agree": 3, "disagree": 0}, "mean_difference": 0.32, "mean_absolute_difference_as_percent_of_the_mean_size": 11.1, "mean_absolute_difference_in_changes_between_members_as_percent_of_their_mean_size": 32.1}, "B2GP-PLYP-D3(BJ) against ωB97M-V": {"on_each_member's_sign": {"agree": 3, "disagree": 0}, "on_each_pair's_order": {"agree": 2, "disagree": 0, "too_close_to_tell": 1}, "mean_difference": 0.347, "mean_absolute_difference_as_percent_of_the_mean_size": 12.0, "mean_absolute_difference_in_changes_between_members_as_percent_of_their_mean_size": 18.5}}}]}